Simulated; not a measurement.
{"material": "Ru₂Si on AlGaN₂(000-1)", "family": "contacts to nitride semiconductors", "design": {"semiconductor": "AlGaN2", "face": "(000-1)", "contact": "Ru2Si"}, "name": "Ru₂Si on AlGaN₂(000-1)", "semiconductor": "AlGaN2", "semiconductor_face": "(000-1)", "contact": "Ru2Si", "contact_structure": "Co₂Si type", "contact_space_group": "Pnma", "spin": "none, so any magnetic order is left out", "terminating_element": null, "segregated_element": null, "method": "Periodic cells of alternating semiconductor and contact, each with two interfaces and its own orientation of the contact, which takes the strain. The learned potential PET-MAD chose each cell's endings and arrangement. Our DFT code then relaxed all but the semiconductor's middle in r²SCAN (PAW, 480 eV). A barrier joins r²SCAN's Fermi level to the bulk's HSE06 band edges through the electrostatic potential in that middle, with spin–orbit coupling in the valence edge. It is the named face's, and the interface energy is the mean of that face's and the opposite one's. The interface energy is against the bulk semiconductor and the strained contact, whose strain energy is the learned potential's, at the chemical potentials given, which are in the middle of any range that is left free, and against the pure element for any added atoms. That with no reservoir has each cell at the potentials that favour it least, of those that the two crystals allow with the difference between the two mixed elements held as given. A relaxation has settled once its forces are under 0.12 eV/Å and the next step promises under 0.03 eV, or once they are under 0.35 eV/Å and two steps have gained under 0.03 eV.", "check_against_measurements": {"summary": "This method failed its comparison with measurements on such contacts. Against published electron barriers of 13 contacts on GaN and AlN, it was 1.16 eV off (root mean square), though studies of n-type and p-type layers differ by more than that among themselves. Within one study, the difference between two contacts was 1.00 eV off, which is worse than the 0.42 eV of predicting none. AlGaN₂, BN, most compounds and interface energies are unchecked. That comparison came before the search was made to favour stoichiometric faces, and a rerun of most of its cases was still worse than predicting none. The calculated gaps of GaN and AlN are 3.15 and 5.61 eV, against a measured 3.43 (Liu et al., MRS Proceedings) and 6.02 (Physical Review B 82, 075208, 2010). So these values are this method's, and aren't known to be a real contact's.", "properties": {}}, "notes": ["across this face the ordered alloy is a stack of pure planes, and each face is tried with only three of its four endings, so which parent compound's layer the contact meets, and a surplus of up to a plane, needn't be a preference", "on this polar face the barrier is rough, as the potential's slope in the semiconductor's middle is followed in a straight line to the face", "every interface is clean and at 0 K; the search lets the outer 3 to 4 Å of each crystal mix, which for a reactive metal can take up most or all of the contact, as that may be only 11 Å thick", "the search is short and can miss the lowest arrangement, and the barriers have no image lowering or band bending", "the k-mesh is shifted to leave out the zone's centre, so states at a band's very edge aren't sampled; a negative barrier means that the Fermi level lies in the band, and its size is rough", "VASP supplied the band edges' small steps from the k-mesh to the true extrema, and the spin–orbit shift", "the two mixed elements' chemical potentials differ as the energies of formation of AlN and GaN do, or as nearly as the contact allows", "in choosing the cells, any more or less N than a stoichiometric face has was priced at whichever end of the semiconductor's range of chemical potentials favours it least", "AlGaN₂ is an ordered crystal, which stands for the alloy with equal parts", "the search could add or remove outer atoms, so the element that meets the contact needn't be the one that usually ends this face"], "caution": "Some of these results are doubtful; see the notes after them.", "electron_barrier_eV": 1.86, "hole_barrier_eV": 2.33, "hse06_band_gap_eV": 4.18, "interface_energy_J_per_m2": 2.33, "interface_energy_with_no_reservoir_J_per_m2": 2.77, "values_are": "means over the cells", "cells_without_a_result": 0, "barrier_standard_error_eV": 0.4, "barrier_standard_error_is": "from these cells' scatter", "chemical_potentials_against_the_elements_eV": {"Al": -2.6, "Ga": -0.65, "N": -0.65, "Ru": -0.3, "Si": -0.6}, "cells": [{"contact_face": "(001)", "contact_strains_percent": [4.7, 3.5], "area_angstrom2": 68.5, "formula": "Al40Ga32N72Ru53Si32", "electron_barrier_eV": 2.26, "hole_barrier_eV": 1.92, "interface_energy_J_per_m2": 2.42, "rough_electron_barrier_at_the_opposite_face_eV": 1.07, "k_mesh": [6, 2, 1], "largest_force_eV_per_angstrom": 0.03, "relaxation_settled": true, "thickest_mixed_layer_angstrom": 0.0, "contact_atoms": 85, "contact_atoms_over_3.6_angstrom_from_the_semiconductors": 61, "structure_from_the_learned_potential": {"lattice_angstrom": [[4.718, 2.724, 0.0], [-6.291, 10.896, 0.0], [3.383, -2.287, 40.266]], "species": ["Ru", "Ru", "Ru", "Ru", "Ru", "Ru", "Si", "Si", "Si", "Ru", "Ru", "Ru", "Si", "Si", "Si", "Ru", "Ru", "Al", "Al", "N", "Al", "Al", "Al", "Al", "Al", "N", "N", "N", "N", "N", "Al", "N", "N", "Ga", "Ga", "N", "Ga", "Ga", "Ga", "Ga", "Ga", "N", "N", "N", "N", "N", "N", "N", "Ga", "Al", "Al", "Al", "Al", "Al", "Al", "Al", "Al", "N", "N", "N", "N", "N", "N", "N", "N", "Ga", "Ga", "Ga", "Ga", "Ga", "Ga", "Ga", "Ga", "N", "N", "N", "N", "N", "N", "N", "N", "Al", "Al", "Al", "Al", "Al", "Al", "Al", "Al", "N", "N", "N", "N", "N", "N", "N", "N", "Ga", "Ga", "Ga", "Ga", "Ga", "Ga", "Ga", "Ga", "N", "N", "N", "N", "N", "N", "N", "N", "Al", "Al", "Al", "Al", "Al", "Al", "Al", "Al", "N", "N", "N", "N", "N", "N", "N", "N", "Ga", "Ga", "Ga", "Ga", "Ga", "Ga", "Ga", "Ga", "N", "N", "N", "N", "N", "N", "N", "N", "Al", "Al", "Al", "Al", "Al", "Al", "Al", "Al", "N", "N", "N", "N", "N", "N", "N", "N", "Si", "Si", "Si", "Si", "Ru", "Ru", "Ru", "Si", "Ru", "Ru", "Ru", "Si", "Si", "Si", "Ru", "Ru", "Ru", "Ru", "Ru", "Ru", "Si", "Si", "Si", "Ru", "Ru", "Ru", "Ru", "Ru", "Ru", "Si", "Si", "Si", "Ru", "Ru", "Ru", "Ru", "Ru", "Ru", "Si", "Si", "Si", "Ru", "Ru", "Ru", "Ru", "Ru", "Ru", "Si", "Si", "Si", "Ru", "Ru", "Ru", "Ru", "Ru", "Ru", "Si", "Si", "Si", "Ru", "Ru", "Ru", "Ru", "Ru", "Ru", "Si", "Si", "Si"], "cartesian_positions_angstrom": [[-3.846, 8.134, -14.974], [0.362, 0.845, -14.995], [-1.769, 4.482, -14.927], [-1.554, 9.526, -14.588], [2.71, 2.141, -14.594], [0.559, 5.813, -14.177], [-1.574, 7.032, -13.552], [0.564, 3.365, -13.565], [-3.716, 10.605, -13.682], [-1.049, 12.172, -13.237], [3.262, 4.851, -13.265], [1.055, 8.628, -13.255], [3.412, 2.641, -12.536], [-0.77, 9.908, -12.538], [2.102, 6.702, -12.686], [-3.0, 8.707, -12.362], [1.285, 1.282, -12.384], [-3.155, 5.514, -10.606], [-1.518, 2.681, -10.623], [1.594, 6.365, -9.98], [-3.115, 10.903, -10.622], [1.599, 2.757, -10.423], [-1.526, 8.179, -10.436], [-0.022, 10.912, -10.351], [-1.566, 13.58, -10.378], [-3.15, 9.1, -9.946], [-4.697, 11.779, -9.962], [-1.545, 6.35, -9.973], [0.007, 3.659, -9.968], [-1.604, 11.782, -9.846], [0.024, 5.46, -10.474], [3.161, 3.647, -9.844], [0.022, 9.077, -9.836], [-1.567, 6.342, -7.945], [-0.009, 3.642, -7.944], [0.015, 5.455, -7.309], [3.143, 3.651, -7.888], [0.016, 9.063, -7.882], [-1.593, 11.792, -7.882], [1.572, 0.905, -7.896], [-3.144, 9.078, -7.887], [4.717, 2.722, -7.278], [-0.002, 10.893, -7.278], [-1.577, 8.157, -7.292], [1.561, 2.725, -7.298], [-3.161, 10.886, -7.269], [-1.571, 2.743, -7.288], [-3.125, 5.437, -7.288], [1.586, 6.361, -7.972], [0.002, 10.892, -5.364], [-3.15, 10.892, -5.354], [1.583, 8.164, -5.376], [-1.57, 8.161, -5.372], [3.145, 5.457, -5.376], [0.007, 5.45, -5.385], [-0.001, 0.002, -5.365], [1.566, 2.729, -5.376], [-1.574, 11.802, -4.822], [-4.72, 11.807, -4.82], [0.002, 9.073, -4.827], [-3.143, 9.075, -4.82], [1.572, 6.354, -4.82], [-1.568, 6.351, -4.823], [3.142, 3.634, -4.828], [-0.001, 3.635, -4.824], [-1.573, 11.804, -2.846], [-4.718, 11.804, -2.846], [0.0, 9.08, -2.846], [-3.145, 9.08, -2.846], [1.573, 6.356, -2.846], [-1.573, 6.356, -2.846], [3.145, 3.632, -2.846], [0.0, 3.632, -2.846], [0.0, 10.896, -2.178], [-3.145, 10.896, -2.178], [1.573, 8.172, -2.178], [-1.573, 8.172, -2.178], [3.145, 5.448, -2.178], [0.0, 5.448, -2.178], [0.0, 0.0, -2.178], [1.573, 2.724, -2.178], [0.0, 10.896, -0.286], [-3.145, 10.896, -0.286], [1.573, 8.172, -0.286], [-1.573, 8.172, -0.286], [3.145, 5.448, -0.286], [0.0, 5.448, -0.286], [0.0, 0.0, -0.286], [1.573, 2.724, -0.286], [-1.573, 11.804, 0.286], [-4.718, 11.804, 0.286], [0.0, 9.08, 0.286], [-3.145, 9.08, 0.286], [1.573, 6.356, 0.286], [-1.573, 6.356, 0.286], [3.145, 3.632, 0.286], [0.0, 3.632, 0.286], [-1.573, 11.804, 2.252], [-4.718, 11.804, 2.252], [0.0, 9.08, 2.252], [-3.145, 9.08, 2.252], [1.573, 6.356, 2.252], [-1.573, 6.356, 2.252], [3.145, 3.632, 2.252], [0.0, 3.632, 2.252], [0.0, 10.896, 2.919], [-3.145, 10.896, 2.919], [1.573, 8.172, 2.919], [-1.573, 8.172, 2.919], [3.145, 5.448, 2.919], [0.0, 5.448, 2.919], [0.0, 0.0, 2.919], [1.573, 2.724, 2.919], [0.002, 10.897, 4.805], [-3.147, 10.887, 4.815], [1.572, 8.177, 4.811], [-1.581, 8.174, 4.816], [3.152, 5.452, 4.813], [0.003, 5.452, 4.805], [0.003, -0.004, 4.81], [1.577, 2.724, 4.804], [-1.571, 11.794, 5.386], [-4.716, 11.805, 5.385], [-0.007, 9.086, 5.387], [-3.157, 9.073, 5.419], [1.573, 6.36, 5.382], [-1.57, 6.356, 5.388], [3.149, 3.63, 5.381], [0.011, 3.638, 5.389], [-0.029, 9.099, 7.339], [-1.573, 11.771, 7.338], [1.568, 6.372, 7.334], [3.153, 3.622, 7.334], [-4.7, 11.808, 7.341], [-1.558, 6.369, 7.346], [0.03, 3.65, 7.349], [-3.178, 9.062, 7.405], [-1.564, 2.732, 7.954], [-6.275, 10.87, 7.975], [-3.162, 5.478, 7.983], [-3.143, 10.896, 8.022], [-1.572, 8.176, 8.021], [1.59, 2.722, 8.04], [0.012, 5.466, 8.046], [-0.044, 10.874, 8.114], [-1.499, 2.769, 9.808], [-6.221, 10.853, 9.828], [-3.148, 5.537, 9.837], [-1.654, 8.181, 9.916], [-3.18, 10.815, 9.917], [1.597, 2.698, 9.952], [0.002, 5.481, 9.959], [-0.015, 10.891, 10.058], [-3.183, 9.054, 10.454], [3.241, 3.654, 10.38], [0.037, 3.647, 10.426], [1.649, 6.441, 10.406], [-1.587, 6.382, 10.454], [-4.707, 11.766, 10.457], [-1.655, 11.818, 10.627], [-0.035, 9.014, 10.629], [3.797, 3.828, 12.044], [2.162, 6.861, 12.053], [-2.221, 11.906, 12.379], [-0.278, 8.535, 12.385], [-0.33, 3.392, 12.542], [-4.686, 11.08, 12.515], [-2.083, 6.738, 12.548], [1.584, 4.613, 13.049], [2.561, 2.59, 13.602], [0.557, 6.573, 13.746], [-1.937, 9.857, 13.565], [-4.01, 8.843, 13.778], [0.456, 1.543, 14.052], [-1.363, 5.105, 14.003], [0.681, 9.231, 14.45], [-1.336, 12.492, 14.564], [2.95, 5.209, 14.77], [-1.638, 7.564, 15.143], [0.492, 3.943, 15.222], [-3.783, 11.225, 15.19], [-1.624, 10.025, 15.913], [2.601, 2.734, 16.047], [0.399, 6.349, 16.126], [-4.238, 8.506, 16.206], [-0.027, 1.207, 16.317], [-2.263, 4.825, 16.105], [-2.069, 12.156, 17.205], [2.087, 4.872, 17.299], [0.012, 8.574, 17.166], [-4.665, 10.638, 17.359], [-0.577, 3.415, 17.347], [-2.582, 6.996, 17.285], [-2.588, 9.455, 18.116], [1.611, 2.18, 18.191], [-0.548, 5.794, 18.177], [-0.242, 10.813, 18.766], [3.974, 3.508, 18.877], [1.802, 7.174, 18.784], [-2.321, 12.009, 19.598], [1.853, 4.75, 19.665], [-0.264, 8.393, 19.54], [-4.4, 10.823, 19.736], [-0.23, 3.537, 19.73], [-2.317, 7.201, 19.685], [-1.902, 9.851, 20.77], [2.286, 2.576, 20.808], [0.178, 6.209, 20.793], [-3.988, 8.651, 20.836], [0.227, 1.39, 20.976], [-1.899, 5.004, 20.831], [-1.357, 12.613, 21.703], [2.863, 5.305, 21.733], [0.749, 8.949, 21.622], [-3.708, 11.235, 22.366], [0.502, 3.949, 22.372], [-1.616, 7.604, 22.345], [-1.61, 10.079, 23.139], [2.605, 2.765, 23.179], [0.546, 6.348, 23.16], [-4.195, 8.515, 23.198], [-0.038, 1.233, 23.368], [-2.09, 4.9, 23.206], [-2.046, 12.223, 24.334], [2.186, 4.903, 24.354], [0.07, 8.563, 24.193], [-4.63, 10.672, 24.535], [-0.446, 3.435, 24.541], [-2.545, 7.049, 24.562]]}, "structure_relaxed_in_r2scan": {"lattice_angstrom": [[4.718, 2.724, 0.0], [-6.291, 10.896, 0.0], [3.378, -2.267, 40.283]], "species": ["Ru", "Ru", "Ru", "Ru", "Ru", "Ru", "Si", "Si", "Si", "Ru", "Ru", "Ru", "Si", "Si", "Si", "Ru", "Ru", "Al", "Al", "N", "Al", "Al", "Al", "Al", "Al", "N", "N", "N", "N", "N", "Al", "N", "N", "Ga", "Ga", "N", "Ga", "Ga", "Ga", "Ga", "Ga", "N", "N", "N", "N", "N", "N", "N", "Ga", "Al", "Al", "Al", "Al", "Al", "Al", "Al", "Al", "N", "N", "N", "N", "N", "N", "N", "N", "Ga", "Ga", "Ga", "Ga", "Ga", "Ga", "Ga", "Ga", "N", "N", "N", "N", "N", "N", "N", "N", "Al", "Al", "Al", "Al", "Al", "Al", "Al", "Al", "N", "N", "N", "N", "N", "N", "N", "N", "Ga", "Ga", "Ga", "Ga", "Ga", "Ga", "Ga", "Ga", "N", "N", "N", "N", "N", "N", "N", "N", "Al", "Al", "Al", "Al", "Al", "Al", "Al", "Al", "N", "N", "N", "N", "N", "N", "N", "N", "Ga", "Ga", "Ga", "Ga", "Ga", "Ga", "Ga", "Ga", "N", "N", "N", "N", "N", "N", "N", "N", "Al", "Al", "Al", "Al", "Al", "Al", "Al", "Al", "N", "N", "N", "N", "N", "N", "N", "N", "Si", "Si", "Si", "Si", "Ru", "Ru", "Ru", "Si", "Ru", "Ru", "Ru", "Si", "Si", "Si", "Ru", "Ru", "Ru", "Ru", "Ru", "Ru", "Si", "Si", "Si", "Ru", "Ru", "Ru", "Ru", "Ru", "Ru", "Si", "Si", "Si", "Ru", "Ru", "Ru", "Ru", "Ru", "Ru", "Si", "Si", "Si", "Ru", "Ru", "Ru", "Ru", "Ru", "Ru", "Si", "Si", "Si", "Ru", "Ru", "Ru", "Ru", "Ru", "Ru", "Si", "Si", "Si", "Ru", "Ru", "Ru", "Ru", "Ru", "Ru", "Si", "Si", "Si"], "cartesian_positions_angstrom": [[-3.804, 8.148, -14.942], [0.406, 0.856, -14.953], [-1.823, 4.425, -14.994], [-1.54, 9.564, -14.557], [2.767, 2.103, -14.557], [0.487, 5.759, -14.048], [-1.568, 7.073, -13.491], [0.59, 3.324, -13.499], [-3.696, 10.604, -13.704], [-0.989, 12.18, -13.202], [3.295, 4.844, -13.256], [1.102, 8.649, -13.253], [3.457, 2.645, -12.52], [-0.72, 9.905, -12.526], [2.132, 6.707, -12.736], [-2.962, 8.717, -12.33], [1.318, 1.292, -12.351], [-3.155, 5.52, -10.627], [-1.516, 2.682, -10.637], [1.602, 6.374, -9.976], [-3.127, 10.905, -10.62], [1.594, 2.778, -10.435], [-1.515, 8.168, -10.442], [-0.043, 10.914, -10.356], [-1.577, 13.57, -10.37], [-3.16, 9.09, -9.926], [-4.714, 11.784, -9.931], [-1.532, 6.345, -9.964], [0.008, 3.676, -9.963], [-1.616, 11.779, -9.81], [0.045, 5.476, -10.583], [3.161, 3.65, -9.827], [0.021, 9.083, -9.824], [-1.559, 6.337, -7.978], [-0.011, 3.655, -7.978], [0.018, 5.46, -7.299], [3.14, 3.656, -7.895], [0.017, 9.063, -7.892], [-1.598, 11.792, -7.877], [1.568, 0.909, -7.921], [-3.146, 9.077, -7.917], [4.716, 2.727, -7.262], [0.0, 10.894, -7.263], [-1.58, 8.156, -7.286], [1.555, 2.727, -7.289], [-3.171, 10.882, -7.257], [-1.57, 2.752, -7.282], [-3.12, 5.437, -7.282], [1.585, 6.363, -8.005], [0.002, 10.892, -5.368], [-3.155, 10.891, -5.36], [1.585, 8.164, -5.386], [-1.573, 8.161, -5.381], [3.144, 5.462, -5.386], [0.007, 5.453, -5.396], [-0.003, 0.005, -5.368], [1.563, 2.73, -5.383], [-1.576, 11.803, -4.811], [-4.721, 11.809, -4.807], [0.002, 9.073, -4.818], [-3.143, 9.076, -4.807], [1.573, 6.356, -4.809], [-1.568, 6.352, -4.812], [3.14, 3.638, -4.818], [-0.001, 3.639, -4.813], [-1.573, 11.804, -2.846], [-4.718, 11.804, -2.846], [0.0, 9.08, -2.846], [-3.145, 9.08, -2.846], [1.573, 6.356, -2.846], [-1.573, 6.356, -2.846], [3.145, 3.632, -2.846], [0.0, 3.632, -2.846], [0.0, 10.896, -2.178], [-3.145, 10.896, -2.178], [1.573, 8.172, -2.178], [-1.573, 8.172, -2.178], [3.145, 5.448, -2.178], [0.0, 5.448, -2.178], [0.0, 0.0, -2.178], [1.573, 2.724, -2.178], [0.0, 10.896, -0.286], [-3.145, 10.896, -0.286], [1.573, 8.172, -0.286], [-1.573, 8.172, -0.286], [3.145, 5.448, -0.286], [0.0, 5.448, -0.286], [0.0, 0.0, -0.286], [1.573, 2.724, -0.286], [-1.573, 11.804, 0.286], [-4.718, 11.804, 0.286], [0.0, 9.08, 0.286], [-3.145, 9.08, 0.286], [1.573, 6.356, 0.286], [-1.573, 6.356, 0.286], [3.145, 3.632, 0.286], [0.0, 3.632, 0.286], [-1.573, 11.804, 2.252], [-4.718, 11.804, 2.252], [0.0, 9.08, 2.252], [-3.145, 9.08, 2.252], [1.573, 6.356, 2.252], [-1.573, 6.356, 2.252], [3.145, 3.632, 2.252], [0.0, 3.632, 2.252], [0.0, 10.896, 2.919], [-3.145, 10.896, 2.919], [1.573, 8.172, 2.919], [-1.573, 8.172, 2.919], [3.145, 5.448, 2.919], [0.0, 5.448, 2.919], [0.0, 0.0, 2.919], [1.573, 2.724, 2.919], [0.001, 10.895, 4.812], [-3.147, 10.884, 4.822], [1.572, 8.176, 4.818], [-1.583, 8.174, 4.824], [3.151, 5.451, 4.821], [0.002, 5.45, 4.813], [0.004, -0.004, 4.816], [1.576, 2.724, 4.812], [-1.571, 11.795, 5.374], [-4.715, 11.805, 5.378], [-0.006, 9.084, 5.378], [-3.158, 9.071, 5.412], [1.573, 6.36, 5.377], [-1.57, 6.356, 5.385], [3.149, 3.63, 5.374], [0.011, 3.638, 5.386], [-0.03, 9.094, 7.339], [-1.573, 11.769, 7.334], [1.57, 6.368, 7.338], [3.155, 3.622, 7.335], [-4.699, 11.808, 7.344], [-1.56, 6.365, 7.354], [0.031, 3.648, 7.358], [-3.18, 9.058, 7.414], [-1.563, 2.728, 7.95], [-6.274, 10.868, 7.958], [-3.163, 5.474, 7.973], [-3.141, 10.896, 8.002], [-1.571, 8.172, 8.01], [1.595, 2.722, 8.024], [0.013, 5.463, 8.032], [-0.047, 10.868, 8.093], [-1.493, 2.765, 9.817], [-6.22, 10.854, 9.822], [-3.156, 5.526, 9.839], [-1.656, 8.177, 9.92], [-3.175, 10.824, 9.912], [1.603, 2.697, 9.948], [-0.001, 5.479, 9.955], [-0.029, 10.886, 10.056], [-3.197, 9.056, 10.392], [3.249, 3.651, 10.376], [0.044, 3.646, 10.403], [1.652, 6.435, 10.402], [-1.595, 6.38, 10.43], [-4.703, 11.766, 10.426], [-1.654, 11.821, 10.605], [-0.037, 9.012, 10.623], [3.795, 3.77, 12.061], [2.161, 6.844, 12.062], [-2.205, 11.884, 12.372], [-0.33, 8.57, 12.389], [-0.345, 3.348, 12.533], [-4.71, 11.083, 12.51], [-2.069, 6.616, 12.557], [1.571, 4.609, 13.067], [2.506, 2.56, 13.6], [0.545, 6.596, 13.75], [-1.942, 9.885, 13.62], [-4.024, 8.907, 13.859], [0.43, 1.497, 14.089], [-1.339, 5.054, 14.048], [0.693, 9.274, 14.44], [-1.374, 12.526, 14.612], [2.954, 5.171, 14.786], [-1.658, 7.57, 15.144], [0.485, 3.942, 15.227], [-3.787, 11.228, 15.229], [-1.625, 10.037, 15.955], [2.625, 2.741, 16.028], [0.392, 6.349, 16.138], [-4.246, 8.509, 16.257], [-0.04, 1.234, 16.358], [-2.249, 4.785, 16.134], [-2.062, 12.179, 17.235], [2.093, 4.868, 17.316], [-0.004, 8.568, 17.164], [-4.679, 10.654, 17.408], [-0.597, 3.424, 17.403], [-2.592, 6.951, 17.309], [-2.606, 9.452, 18.141], [1.603, 2.184, 18.196], [-0.556, 5.796, 18.199], [-0.274, 10.809, 18.812], [3.966, 3.514, 18.917], [1.798, 7.171, 18.804], [-2.326, 12.006, 19.649], [1.85, 4.78, 19.701], [-0.28, 8.381, 19.556], [-4.413, 10.828, 19.78], [-0.218, 3.544, 19.771], [-2.333, 7.205, 19.706], [-1.92, 9.849, 20.828], [2.294, 2.595, 20.815], [0.167, 6.211, 20.845], [-3.992, 8.656, 20.87], [0.239, 1.405, 21.035], [-1.9, 5.013, 20.854], [-1.356, 12.623, 21.774], [2.87, 5.319, 21.792], [0.752, 8.969, 21.646], [-3.725, 11.277, 22.42], [0.519, 3.928, 22.426], [-1.596, 7.624, 22.405], [-1.6, 10.134, 23.176], [2.646, 2.79, 23.173], [0.594, 6.34, 23.189], [-4.165, 8.531, 23.241], [-0.047, 1.24, 23.436], [-2.076, 4.938, 23.239], [-2.045, 12.225, 24.416], [2.178, 4.901, 24.424], [0.077, 8.571, 24.181], [-4.617, 10.614, 24.576], [-0.505, 3.487, 24.58], [-2.536, 7.068, 24.626]]}}, {"contact_face": "(100)", "contact_strains_percent": [3.9, -2.5], "area_angstrom2": 60.0, "formula": "Al35Ga28N63Ru42Si27", "electron_barrier_eV": 1.45, "hole_barrier_eV": 2.73, "interface_energy_J_per_m2": 2.25, "rough_electron_barrier_at_the_opposite_face_eV": 1.82, "k_mesh": [4, 4, 1], "largest_force_eV_per_angstrom": 0.398, "relaxation_settled": false, "thickest_mixed_layer_angstrom": 0.0, "contact_atoms": 69, "contact_atoms_over_3.6_angstrom_from_the_semiconductors": 49, "structure_from_the_learned_potential": {"lattice_angstrom": [[6.291, 5.448, 0.0], [-7.864, 2.724, 0.0], [0.825, 2.45, 38.88]], "species": ["Si", "Ru", "Si", "Ru", "Ru", "Ru", "Ru", "Ru", "Ru", "Si", "Ru", "Si", "Si", "Si", "Ru", "Ru", "Si", "Si", "Al", "Al", "Al", "N", "N", "Al", "N", "N", "N", "Al", "N", "N", "Al", "Al", "Ga", "N", "Ga", "Ga", "N", "N", "N", "N", "N", "N", "Ga", "Ga", "Ga", "Ga", "Al", "Al", "Al", "Al", "Al", "Al", "Al", "N", "N", "N", "N", "N", "N", "N", "Ga", "Ga", "Ga", "Ga", "Ga", "Ga", "Ga", "N", "N", "N", "N", "N", "N", "N", "Al", "Al", "Al", "Al", "Al", "Al", "Al", "N", "N", "N", "N", "N", "N", "N", "Ga", "Ga", "Ga", "Ga", "Ga", "Ga", "Ga", "N", "N", "N", "N", "N", "N", "N", "Al", "Al", "Al", "Al", "Al", "Al", "Al", "N", "N", "N", "N", "N", "N", "N", "Ga", "Ga", "Ga", "Ga", "Ga", "Ga", "Ga", "N", "N", "N", "N", "N", "N", "N", "Al", "Al", "Al", "Al", "Al", "Al", "Al", "N", "N", "N", "N", "N", "N", "N", "Si", "Si", "Si", "Si", "Si", "Ru", "Ru", "Ru", "Ru", "Ru", "Ru", "Ru", "Ru", "Si", "Si", "Si", "Si", "Ru", "Ru", "Ru", "Ru", "Ru", "Ru", "Ru", "Ru", "Si", "Si", "Si", "Si", "Ru", "Ru", "Ru", "Ru", "Ru", "Ru", "Ru", "Ru", "Si", "Si", "Si", "Si", "Ru", "Ru", "Ru", "Ru", "Ru", "Ru", "Ru", "Ru", "Si", "Si"], "cartesian_positions_angstrom": [[-2.127, 0.986, -15.766], [-0.578, 5.443, -15.964], [1.062, 3.681, -15.71], [-3.786, 2.868, -15.604], [-2.11, 7.558, -14.939], [-5.407, 4.78, -14.744], [2.03, 5.721, -14.789], [-1.195, 2.971, -14.632], [-2.731, 5.043, -13.699], [0.35, 1.376, -13.62], [-5.808, 2.254, -13.497], [3.388, 4.006, -13.54], [-0.346, 5.361, -13.663], [-3.382, 2.773, -13.275], [1.072, 3.686, -12.959], [-1.989, 0.726, -12.926], [-1.814, 6.994, -12.632], [1.848, 6.004, -12.455], [-1.653, 2.589, -10.928], [-3.192, 5.368, -10.928], [-4.789, 2.76, -10.858], [-0.031, 3.575, -10.927], [-1.623, 6.492, -10.831], [1.641, 2.769, -10.705], [1.644, 6.306, -10.672], [-1.539, 0.986, -9.808], [-3.152, 3.605, -10.165], [-0.046, 5.402, -10.482], [-6.277, 3.682, -10.06], [3.218, 3.618, -10.044], [-0.053, 0.225, -10.621], [3.382, 5.432, -10.605], [-3.141, 3.598, -8.133], [-0.06, 5.428, -8.667], [3.188, 3.632, -8.047], [-6.299, 3.647, -8.042], [6.317, 5.429, -7.305], [3.111, 5.436, -7.318], [-1.586, 2.772, -7.288], [-4.734, 2.709, -7.365], [1.583, 2.749, -7.346], [-3.134, 5.405, -7.34], [-0.006, 3.83, -7.569], [1.377, 6.245, -7.612], [-1.426, 6.253, -7.584], [-1.57, 0.939, -7.902], [-4.714, 2.742, -5.414], [-3.164, 5.427, -5.401], [-1.602, 2.728, -5.375], [0.006, 5.45, -5.327], [0.012, 0.019, -5.38], [1.594, 2.715, -5.402], [3.156, 5.43, -5.39], [-6.28, 3.635, -4.833], [3.147, 3.623, -4.83], [-3.158, 3.633, -4.82], [-1.594, 6.362, -4.826], [-1.573, 0.908, -4.84], [0.002, 3.607, -4.822], [1.594, 6.371, -4.821], [-6.291, 3.632, -2.846], [3.145, 3.632, -2.846], [-3.145, 3.632, -2.846], [-1.573, 6.356, -2.846], [-1.573, 0.908, -2.846], [0.0, 3.632, -2.846], [1.573, 6.356, -2.846], [-4.718, 2.724, -2.178], [-3.145, 5.448, -2.178], [-1.573, 2.724, -2.178], [0.0, 5.448, -2.178], [0.0, 0.0, -2.178], [1.573, 2.724, -2.178], [3.145, 5.448, -2.178], [-4.718, 2.724, -0.286], [-3.145, 5.448, -0.286], [-1.573, 2.724, -0.286], [0.0, 5.448, -0.286], [0.0, 0.0, -0.286], [1.573, 2.724, -0.286], [3.145, 5.448, -0.286], [-6.291, 3.632, 0.286], [3.145, 3.632, 0.286], [-3.145, 3.632, 0.286], [-1.573, 6.356, 0.286], [-1.573, 0.908, 0.286], [0.0, 3.632, 0.286], [1.573, 6.356, 0.286], [-6.291, 3.632, 2.252], [3.145, 3.632, 2.252], [-3.145, 3.632, 2.252], [-1.573, 6.356, 2.252], [-1.573, 0.908, 2.252], [0.0, 3.632, 2.252], [1.573, 6.356, 2.252], [-4.718, 2.724, 2.919], [-3.145, 5.448, 2.919], [-1.573, 2.724, 2.919], [0.0, 5.448, 2.919], [0.0, 0.0, 2.919], [1.573, 2.724, 2.919], [3.145, 5.448, 2.919], [-4.715, 2.726, 4.806], [-3.146, 5.448, 4.808], [-1.573, 2.724, 4.801], [0.002, 5.448, 4.809], [0.005, 0.004, 4.807], [1.573, 2.722, 4.801], [3.144, 5.447, 4.803], [-6.285, 3.636, 5.404], [3.137, 3.631, 5.396], [-3.142, 3.629, 5.395], [-1.573, 6.359, 5.383], [-1.577, 0.908, 5.388], [0.001, 3.624, 5.394], [1.576, 6.359, 5.395], [-1.579, 0.913, 7.33], [0.001, 3.608, 7.34], [-1.581, 6.37, 7.328], [3.128, 3.623, 7.344], [1.584, 6.372, 7.344], [-6.273, 3.644, 7.361], [-3.145, 3.627, 7.349], [-3.152, 5.452, 7.992], [-0.006, 0.026, 7.998], [0.004, 5.437, 7.974], [-1.572, 2.714, 8.052], [-4.709, 2.727, 8.059], [3.15, 5.437, 8.035], [1.563, 2.732, 8.095], [0.009, 5.438, 9.812], [0.041, 0.069, 9.861], [-3.136, 5.394, 9.864], [-1.63, 2.745, 9.934], [3.146, 5.399, 9.897], [1.546, 2.677, 10.002], [-4.689, 2.791, 9.977], [-1.561, 6.399, 10.298], [-3.118, 3.675, 10.526], [1.579, 6.327, 10.433], [3.161, 3.58, 10.53], [-6.288, 3.61, 10.539], [-1.606, 0.885, 10.552], [-0.042, 3.663, 10.568], [-1.491, 6.512, 12.031], [1.511, 6.407, 12.186], [3.428, 3.406, 12.295], [-1.697, 0.843, 12.342], [-0.454, 3.766, 12.344], [-6.305, 2.835, 12.625], [-2.655, 4.676, 12.905], [-3.843, 2.578, 13.696], [2.849, 5.2, 13.63], [0.016, 1.876, 13.551], [-0.121, 5.653, 13.722], [-2.248, 7.431, 14.082], [-5.194, 4.97, 14.31], [1.071, 3.891, 14.857], [-2.068, 1.258, 14.878], [-2.958, 5.376, 15.209], [-6.136, 2.654, 15.044], [-1.348, 3.553, 15.296], [1.662, 6.362, 15.77], [0.326, 1.532, 16.132], [3.488, 4.347, 16.17], [-0.898, 6.109, 16.315], [-3.94, 3.389, 16.276], [0.87, 4.091, 17.204], [-2.265, 1.404, 17.197], [2.473, 2.279, 17.208], [5.604, 5.044, 17.439], [-1.475, 3.664, 17.735], [1.694, 6.329, 18.119], [-3.063, 5.489, 17.961], [-6.149, 2.715, 17.901], [-0.044, 1.955, 18.79], [3.159, 4.684, 18.856], [-0.506, 5.631, 18.988], [-3.578, 2.988, 18.953], [2.544, 2.174, 19.613], [5.717, 4.888, 19.857], [0.994, 4.014, 19.939], [-2.216, 1.265, 19.862], [-2.906, 5.291, 20.342], [-6.03, 2.566, 20.281], [-1.311, 3.43, 20.681], [1.765, 6.271, 20.757], [0.515, 1.502, 21.346], [3.529, 4.107, 21.498], [-0.898, 5.903, 21.611], [-3.92, 3.433, 21.528], [0.988, 4.021, 22.33], [-2.104, 1.215, 22.226], [2.49, 2.181, 22.853], [5.672, 4.926, 22.706]]}, "structure_relaxed_in_r2scan": {"lattice_angstrom": [[6.291, 5.448, 0.0], [-7.864, 2.724, 0.0], [0.567, 2.137, 38.779]], "species": ["Si", "Ru", "Si", "Ru", "Ru", "Ru", "Ru", "Ru", "Ru", "Si", "Ru", "Si", "Si", "Si", "Ru", "Ru", "Si", "Si", "Al", "Al", "Al", "N", "N", "Al", "N", "N", "N", "Al", "N", "N", "Al", "Al", "Ga", "N", "Ga", "Ga", "N", "N", "N", "N", "N", "N", "Ga", "Ga", "Ga", "Ga", "Al", "Al", "Al", "Al", "Al", "Al", "Al", "N", "N", "N", "N", "N", "N", "N", "Ga", "Ga", "Ga", "Ga", "Ga", "Ga", "Ga", "N", "N", "N", "N", "N", "N", "N", "Al", "Al", "Al", "Al", "Al", "Al", "Al", "N", "N", "N", "N", "N", "N", "N", "Ga", "Ga", "Ga", "Ga", "Ga", "Ga", "Ga", "N", "N", "N", "N", "N", "N", "N", "Al", "Al", "Al", "Al", "Al", "Al", "Al", "N", "N", "N", "N", "N", "N", "N", "Ga", "Ga", "Ga", "Ga", "Ga", "Ga", "Ga", "N", "N", "N", "N", "N", "N", "N", "Al", "Al", "Al", "Al", "Al", "Al", "Al", "N", "N", "N", "N", "N", "N", "N", "Si", "Si", "Si", "Si", "Si", "Ru", "Ru", "Ru", "Ru", "Ru", "Ru", "Ru", "Ru", "Si", "Si", "Si", "Si", "Ru", "Ru", "Ru", "Ru", "Ru", "Ru", "Ru", "Ru", "Si", "Si", "Si", "Si", "Ru", "Ru", "Ru", "Ru", "Ru", "Ru", "Ru", "Ru", "Si", "Si", "Si", "Si", "Ru", "Ru", "Ru", "Ru", "Ru", "Ru", "Ru", "Ru", "Si", "Si"], "cartesian_positions_angstrom": [[-2.05, 1.486, -15.732], [-0.474, 5.912, -15.61], [1.119, 4.073, -15.625], [-3.667, 3.278, -15.506], [-2.153, 8.043, -14.767], [-5.387, 5.113, -14.586], [2.117, 6.191, -14.722], [-1.095, 3.421, -14.493], [-2.698, 5.434, -13.538], [0.384, 1.828, -13.452], [-5.833, 2.525, -13.409], [3.522, 4.47, -13.806], [-0.393, 5.645, -13.254], [-3.43, 3.227, -13.131], [1.25, 4.106, -12.887], [-2.049, 1.242, -12.794], [-1.914, 7.51, -12.576], [1.92, 6.353, -12.426], [-1.632, 2.615, -10.555], [-3.092, 5.453, -10.711], [-4.785, 2.772, -10.535], [-0.074, 3.575, -9.893], [-1.518, 6.324, -9.911], [1.532, 2.819, -10.607], [1.573, 6.384, -9.893], [-1.571, 0.896, -9.722], [-3.169, 3.647, -9.995], [0.054, 5.356, -10.501], [-6.302, 3.706, -9.933], [3.19, 3.634, -9.998], [-0.018, 0.034, -10.305], [3.221, 5.479, -10.455], [-3.15, 3.644, -8.01], [0.008, 5.445, -7.282], [3.154, 3.625, -8.007], [-6.283, 3.66, -7.952], [6.318, 5.425, -7.282], [3.127, 5.423, -7.26], [-1.607, 2.746, -7.246], [-4.715, 2.734, -7.294], [1.574, 2.74, -7.297], [-3.157, 5.446, -7.296], [-0.029, 3.607, -7.957], [1.57, 6.357, -7.909], [-1.569, 6.319, -7.95], [-1.582, 0.916, -7.826], [-4.718, 2.73, -5.393], [-3.151, 5.445, -5.398], [-1.584, 2.735, -5.369], [-0.003, 5.439, -5.385], [0.011, -0.01, -5.386], [1.574, 2.728, -5.399], [3.136, 5.434, -5.374], [-6.291, 3.636, -4.81], [3.143, 3.625, -4.802], [-3.154, 3.637, -4.8], [-1.574, 6.347, -4.808], [-1.571, 0.904, -4.814], [0.002, 3.629, -4.803], [1.565, 6.358, -4.809], [-6.291, 3.632, -2.846], [3.145, 3.632, -2.846], [-3.145, 3.632, -2.846], [-1.573, 6.356, -2.846], [-1.573, 0.908, -2.846], [0.0, 3.632, -2.846], [1.573, 6.356, -2.846], [-4.718, 2.724, -2.178], [-3.145, 5.448, -2.178], [-1.573, 2.724, -2.178], [0.0, 5.448, -2.178], [0.0, 0.0, -2.178], [1.573, 2.724, -2.178], [3.145, 5.448, -2.178], [-4.718, 2.724, -0.286], [-3.145, 5.448, -0.286], [-1.573, 2.724, -0.286], [0.0, 5.448, -0.286], [0.0, 0.0, -0.286], [1.573, 2.724, -0.286], [3.145, 5.448, -0.286], [-6.291, 3.632, 0.286], [3.145, 3.632, 0.286], [-3.145, 3.632, 0.286], [-1.573, 6.356, 0.286], [-1.573, 0.908, 0.286], [0.0, 3.632, 0.286], [1.573, 6.356, 0.286], [-6.291, 3.632, 2.252], [3.145, 3.632, 2.252], [-3.145, 3.632, 2.252], [-1.573, 6.356, 2.252], [-1.573, 0.908, 2.252], [0.0, 3.632, 2.252], [1.573, 6.356, 2.252], [-4.718, 2.724, 2.919], [-3.145, 5.448, 2.919], [-1.573, 2.724, 2.919], [0.0, 5.448, 2.919], [0.0, 0.0, 2.919], [1.573, 2.724, 2.919], [3.145, 5.448, 2.919], [-4.716, 2.726, 4.815], [-3.147, 5.447, 4.814], [-1.576, 2.724, 4.809], [0.0, 5.448, 4.815], [0.001, 0.004, 4.813], [1.57, 2.72, 4.81], [3.143, 5.446, 4.809], [-6.287, 3.634, 5.396], [3.139, 3.63, 5.389], [-3.142, 3.632, 5.393], [-1.574, 6.36, 5.377], [-1.58, 0.909, 5.382], [-0.002, 3.626, 5.389], [1.576, 6.357, 5.389], [-1.588, 0.907, 7.336], [-0.001, 3.614, 7.347], [-1.584, 6.374, 7.331], [3.133, 3.618, 7.35], [1.585, 6.37, 7.35], [-6.277, 3.639, 7.368], [-3.143, 3.627, 7.361], [-3.143, 5.453, 7.992], [-0.014, 0.024, 7.984], [-0.002, 5.448, 7.961], [-1.569, 2.707, 8.035], [-4.708, 2.726, 8.036], [3.144, 5.428, 8.026], [1.563, 2.731, 8.06], [0.007, 5.472, 9.815], [0.024, 0.078, 9.866], [-3.119, 5.397, 9.886], [-1.631, 2.726, 9.935], [3.124, 5.378, 9.911], [1.55, 2.666, 9.976], [-4.697, 2.787, 9.978], [-1.555, 6.428, 10.33], [-3.11, 3.665, 10.491], [1.575, 6.335, 10.417], [3.158, 3.544, 10.505], [-6.296, 3.605, 10.474], [-1.63, 0.869, 10.534], [-0.029, 3.68, 10.498], [-1.497, 6.567, 12.087], [1.503, 6.5, 12.191], [3.42, 3.315, 12.285], [-1.815, 0.814, 12.336], [-0.358, 3.815, 12.251], [-6.257, 2.914, 12.66], [-2.632, 4.669, 12.871], [-3.424, 2.405, 13.6], [2.776, 5.064, 13.574], [-0.356, 2.021, 13.627], [-0.099, 5.617, 13.683], [-2.266, 7.444, 14.171], [-5.392, 4.859, 14.289], [1.032, 3.87, 14.934], [-2.137, 1.057, 15.016], [-3.08, 5.36, 15.175], [-6.25, 2.598, 15.07], [-1.452, 3.592, 15.447], [1.654, 6.332, 15.654], [0.244, 1.528, 16.192], [3.396, 4.301, 16.186], [-0.935, 6.097, 16.287], [-4.073, 3.352, 16.207], [0.814, 4.064, 17.244], [-2.324, 1.384, 17.289], [2.409, 2.238, 17.326], [5.533, 4.975, 17.394], [-1.54, 3.667, 17.866], [1.59, 6.335, 18.015], [-3.136, 5.455, 18.012], [-6.275, 2.746, 18.026], [-0.12, 1.983, 18.866], [3.04, 4.702, 18.896], [-0.581, 5.696, 18.973], [-3.73, 2.98, 18.922], [2.447, 2.218, 19.727], [5.59, 4.925, 19.786], [0.87, 4.061, 19.956], [-2.322, 1.309, 19.936], [-3.046, 5.396, 20.432], [-6.2, 2.64, 20.424], [-1.47, 3.524, 20.647], [1.656, 6.307, 20.733], [0.291, 1.54, 21.44], [3.41, 4.267, 21.547], [-0.962, 6.032, 21.627], [-4.059, 3.441, 21.535], [0.841, 4.075, 22.333], [-2.29, 1.332, 22.334], [2.343, 2.247, 22.807], [5.547, 5.011, 22.726]]}}], "notes_on_the_results": {"notes": ["the relaxation of cell 2 stopped before it had settled, so those values aren't a fully relaxed interface's", "the search could add or remove atoms at the chemical potentials given, as if from a reservoir, and the interface energy includes what that gained; had the two crystals been their only source, with pure elements left over or the alloy's proportions shifted, the same cells would give 2.77 J/m², or less if those elements reacted in turn"]}, "run_times": ["structure search with the learned potential PET-MAD, 2 runs (195 to 229 atoms): 1,261 to 1,397 s each on 16 vCPUs (AMD EPYC).", "r²SCAN relaxation in our DFT code, 2 runs (195 to 229 atoms): 703 to 1,209 s each on 16 vCPUs (AMD EPYC, Intel Xeon).", "r²SCAN single point in our DFT code (229 atoms): 1,717 s on 16 vCPUs (AMD EPYC).", "r²SCAN single point in our DFT code (195 atoms): 257 s on 16 vCPUs (Intel Xeon)."]}